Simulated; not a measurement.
{"formula": "Na5Er4Si4O16F", "space_group": "I-4", "property": "phonon spectrum", "method": {"name": "harmonic phonons by finite displacements in r²SCAN", "program": "Our DFT code for the forces and phonopy 4.13 for the interpolation, with our own scripts for the force constants and sums", "known_error": "In our tests of r²SCAN on insulators without moments, the highest optical frequency at Γ, without any longitudinal shift, was typically 1.3% from the measured one (91 crystals) and the entropy at 298 K 1.2% (62), with nine in ten within about 6 and 4%, but one soft polar mode was 30% too low."}, "notes": ["The force constants are from frozen waves at 4 distinct wavevectors, on a superlattice that is at least 10 Å across.", "The LO–TO splitting is from Born charges and ε∞ found by perturbation theory in our DFT code with r²SCAN.", "The optical frequencies at Γ are without the shift of the longitudinal modes.", "The sums over the modes are given whether or not the crystal survives to each temperature, and leave out anharmonicity and thermal expansion.", "The sums also lack the part of the 4f electrons that are held in the core.", "An instability between the calculated wavevectors could be missed, as could a weak one to a uniform strain.", "The Debye temperature is that of a Debye spectrum with the same mean frequency, and can lie far from the usual one, which rests on the sound waves.", "The dispersion's lines are in the reciprocal axes of the conventional cell, and run from Γ up to the wave that doubles the primitive cell. A point with * is interpolated, which is least sure for the lowest branches, and can make a real mode imaginary. At ζ = 0 the longitudinal modes have their shift for that direction.", "Wavevectors q are in the reciprocal axes of the conventional cell. After ≡ comes the shortest equivalent one.", "Our tests of these vibrations against measurement had no crystal with a partly filled 4f shell in the core.", "The remaining notes are on the crystal's structure and ground state.", "Er is calculated as trivalent, with its 4f electrons held in the core, so their moment and levels are left out. Its PAW file is pslibrary's, regenerated with an added f projector that was set by agreement with VASP.", "The gap in r²SCAN is usually too narrow, but the 4f levels that are left out, above all Pr's and Tb's, can really lie inside a wide gap, and make the real one narrower still."], "values": {"has_imaginary_modes": false, "highest_frequency_cm-1": 1044, "optical_frequencies_at_gamma_cm-1": [88, 89, 89, 102, 104, 110, 112, 112, 118, 128, 130, 130, 151, 156, 157, 160, 160, 160, 174, 174, 179, 183, 183, 183, 184, 196, 202, 202, 215, 215, 221, 223, 234, 234, 235, 245, 245, 245, 248, 257, 276, 276, 276, 278, 281, 307, 311, 311, 322, 328, 328, 384, 388, 394, 394, 418, 422, 445, 445, 493, 496, 509, 509, 523, 525, 540, 540, 551, 571, 571, 574, 864, 867, 875, 875, 906, 906, 913, 916, 929, 936, 938, 938, 972, 972, 981, 984], "highest_longitudinal_frequency_at_gamma_cm-1": 1041, "frequencies_at_zone_boundary_cm-1": {"q = (1/2, 1/2, 0)": [51, 53, 73, 73, 84, 99, 99, 105, 106, 110, 115, 117, 120, 128, 136, 143, 146, 148, 156, 159, 167, 168, 172, 176, 184, 186, 187, 191, 191, 201, 202, 214, 214, 223, 230, 231, 235, 239, 241, 249, 256, 258, 266, 276, 280, 283, 289, 303, 304, 311, 312, 325, 336, 343, 381, 383, 396, 403, 418, 421, 440, 444, 492, 495, 516, 521, 524, 530, 543, 544, 566, 572, 574, 577, 865, 866, 877, 878, 903, 914, 916, 919, 930, 933, 939, 942, 971, 983, 996, 1016], "q = (0, 0, 1) ≡ (1, 0, 0)": [64, 71, 73, 73, 81, 91, 101, 101, 113, 114, 114, 114, 127, 141, 141, 142, 143, 151, 151, 157, 166, 170, 170, 176, 176, 182, 185, 191, 191, 206, 206, 210, 212, 219, 219, 219, 242, 249, 249, 250, 253, 271, 271, 273, 276, 287, 292, 304, 304, 304, 314, 318, 339, 339, 379, 389, 389, 409, 416, 416, 435, 441, 498, 498, 506, 518, 531, 531, 537, 544, 573, 573, 574, 577, 867, 867, 877, 877, 892, 914, 914, 919, 931, 931, 934, 941, 983, 983, 991, 1019], "q = (1/2, 0, 1/2)": [70, 83, 90, 94, 98, 103, 106, 112, 113, 117, 121, 126, 128, 138, 141, 143, 147, 151, 159, 162, 169, 174, 179, 183, 186, 188, 200, 202, 208, 211, 215, 224, 230, 231, 239, 245, 250, 251, 258, 262, 268, 275, 277, 282, 289, 293, 297, 299, 301, 307, 308, 312, 314, 320, 386, 390, 394, 400, 413, 424, 430, 441, 501, 502, 507, 509, 530, 538, 539, 547, 550, 559, 560, 570, 867, 868, 869, 870, 904, 907, 912, 915, 940, 941, 946, 951, 962, 987, 992, 1038]}, "dispersion_cm-1": {"(ζ, 0, 0)": {"ζ = 0": [0, 0, 0, 88, 89, 90, 102, 104, 110, 112, 112, 118, 128, 130, 130, 151, 156, 157, 160, 160, 160, 174, 179, 182, 183, 183, 184, 185, 196, 202, 208, 215, 219, 221, 223, 234, 235, 241, 245, 245, 248, 257, 257, 276, 276, 278, 281, 307, 309, 311, 322, 326, 328, 352, 384, 388, 394, 394, 418, 422, 445, 446, 493, 496, 509, 523, 525, 529, 540, 551, 565, 571, 573, 574, 864, 867, 875, 878, 906, 913, 916, 921, 929, 936, 938, 947, 972, 981, 984, 1021], "ζ = 1/2*": [43, 44, 77, 81, 84, 85, 96, 102, 110, 113, 115, 116, 125, 132, 137, 143, 147, 152, 156, 158, 165, 171, 174, 178, 180, 184, 186, 190, 193, 199, 204, 214, 215, 219, 226, 230, 238, 239, 249, 250, 256, 263, 263, 275, 279, 283, 285, 299, 307, 312, 313, 323, 335, 346, 380, 387, 392, 404, 417, 419, 440, 444, 496, 496, 509, 520, 527, 532, 541, 546, 568, 573, 574, 576, 865, 867, 876, 878, 900, 914, 915, 921, 930, 933, 936, 944, 976, 982, 989, 1020], "ζ = 1": [64, 71, 73, 73, 81, 91, 101, 101, 113, 114, 114, 114, 127, 141, 141, 142, 143, 151, 151, 157, 166, 170, 170, 176, 176, 182, 185, 191, 191, 206, 206, 210, 212, 219, 219, 219, 242, 249, 249, 250, 253, 271, 271, 273, 276, 287, 292, 304, 304, 304, 314, 318, 339, 339, 379, 389, 389, 409, 416, 416, 435, 441, 498, 498, 506, 518, 531, 531, 537, 544, 573, 573, 574, 577, 867, 867, 877, 877, 892, 914, 914, 919, 931, 931, 934, 941, 983, 983, 991, 1019]}, "(ζ, ζ, 0)": {"ζ = 0": [0, 0, 0, 88, 89, 90, 102, 104, 110, 112, 112, 118, 128, 130, 130, 151, 156, 157, 160, 160, 160, 174, 179, 182, 183, 183, 184, 185, 196, 202, 208, 215, 219, 221, 223, 234, 235, 241, 245, 245, 248, 257, 257, 276, 276, 278, 281, 307, 309, 311, 322, 326, 328, 352, 384, 388, 394, 394, 418, 422, 445, 446, 493, 496, 509, 523, 525, 529, 540, 551, 565, 571, 573, 574, 864, 867, 875, 878, 906, 913, 916, 921, 929, 936, 938, 947, 972, 981, 984, 1021], "ζ = 1/4*": [32, 32, 59, 82, 86, 89, 99, 103, 106, 112, 116, 118, 128, 130, 134, 148, 149, 153, 155, 161, 165, 169, 175, 181, 182, 184, 188, 189, 191, 201, 205, 214, 217, 224, 228, 231, 235, 238, 242, 247, 255, 260, 261, 272, 279, 281, 286, 302, 308, 311, 317, 326, 332, 348, 383, 384, 395, 400, 419, 421, 443, 445, 492, 496, 512, 522, 524, 530, 541, 548, 565, 571, 573, 576, 865, 867, 876, 878, 904, 914, 916, 920, 930, 934, 939, 944, 971, 982, 989, 1019], "ζ = 1/2": [51, 53, 73, 73, 84, 99, 99, 105, 106, 110, 115, 117, 120, 128, 136, 143, 146, 148, 156, 159, 167, 168, 172, 176, 184, 186, 187, 191, 191, 201, 202, 214, 214, 223, 230, 231, 235, 239, 241, 249, 256, 258, 266, 276, 280, 283, 289, 303, 304, 311, 312, 325, 336, 343, 381, 383, 396, 403, 418, 421, 440, 444, 492, 495, 516, 521, 524, 530, 543, 544, 566, 572, 574, 577, 865, 866, 877, 878, 903, 914, 916, 919, 930, 933, 939, 942, 971, 983, 996, 1016]}, "(0, 0, ζ)": {"ζ = 0": [0, 0, 0, 88, 89, 89, 104, 109, 110, 112, 112, 128, 128, 130, 130, 151, 156, 157, 160, 160, 161, 174, 174, 181, 183, 183, 183, 185, 202, 202, 215, 215, 221, 221, 231, 234, 234, 245, 245, 245, 248, 257, 258, 276, 276, 278, 281, 307, 311, 311, 320, 328, 328, 345, 385, 388, 394, 394, 418, 422, 445, 445, 496, 498, 509, 509, 523, 539, 540, 540, 551, 571, 571, 577, 864, 868, 875, 875, 906, 906, 913, 921, 929, 938, 938, 972, 972, 980, 984, 1041], "ζ = 1/2*": [83, 85, 85, 92, 101, 101, 105, 106, 116, 116, 116, 122, 134, 136, 136, 146, 150, 150, 157, 158, 171, 175, 175, 187, 187, 189, 198, 207, 207, 213, 220, 223, 230, 230, 239, 247, 247, 252, 257, 265, 266, 266, 279, 289, 289, 292, 297, 299, 299, 302, 310, 310, 315, 321, 386, 392, 392, 400, 414, 429, 429, 436, 503, 503, 505, 509, 530, 538, 538, 546, 552, 559, 559, 569, 867, 869, 869, 870, 905, 908, 908, 918, 940, 940, 945, 952, 966, 987, 987, 1041], "ζ = 1": [64, 71, 73, 73, 81, 91, 101, 101, 113, 114, 114, 114, 127, 141, 141, 142, 143, 151, 151, 157, 166, 170, 170, 176, 176, 182, 185, 191, 191, 206, 206, 210, 212, 219, 219, 219, 242, 249, 249, 250, 253, 271, 271, 273, 276, 287, 292, 304, 304, 304, 314, 318, 339, 339, 379, 389, 389, 409, 416, 416, 435, 441, 498, 498, 506, 518, 531, 531, 537, 544, 573, 573, 574, 577, 867, 867, 877, 877, 892, 914, 914, 919, 931, 931, 934, 941, 983, 983, 991, 1019]}}, "density_of_states": {"bin_width_cm-1": 100, "percent_of_modes": [6, 25, 22, 10, 7, 12, 0, 0, 5, 12, 1]}, "mean_frequency_cm-1": 392, "mean_frequency_by_element_cm-1": {"Na": 179, "Er": 141, "Si": 604, "O": 475, "F": 271}, "debye_temperature_of_the_mean_frequency_K": 751, "widest_gap_cm-1": 286, "branch_groups": [{"branches": 54, "range_cm-1": [0, 352], "kinetic_energy_percent": {"O": 38, "Na": 27, "Er": 22}}, {"branches": 8, "range_cm-1": [379, 446], "kinetic_energy_percent": {"O": 91}}, {"branches": 12, "range_cm-1": [492, 578], "kinetic_energy_percent": {"O": 76, "Si": 23}}, {"branches": 4, "range_cm-1": [864, 878], "kinetic_energy_percent": {"O": 95}}, {"branches": 4, "range_cm-1": [892, 922], "kinetic_energy_percent": {"O": 62, "Si": 38}}, {"branches": 7, "range_cm-1": [929, 997], "kinetic_energy_percent": {"O": 58, "Si": 41}}, {"branches": 1, "range_cm-1": [1016, 1044], "kinetic_energy_percent": {"O": 59, "Si": 40}}], "zero_point_energy_meV_per_atom": 72.8, "vibrational_free_energy_meV_per_atom": {"50 K": 73, "100 K": 71, "200 K": 61, "298 K": 45, "600 K": -42, "1000 K": -211}, "vibrational_entropy_J_per_K_mol_atoms": {"50 K": 1.2, "100 K": 5.1, "200 K": 13.2, "298 K": 19.9, "600 K": 34.4, "1000 K": 46.3}, "isochoric_heat_capacity_J_per_K_mol_atoms": {"50 K": 3.0, "100 K": 8.5, "200 K": 15.0, "298 K": 18.4, "600 K": 22.6, "1000 K": 24.0}, "isochoric_specific_heat_at_298_K_J_per_g_K": 0.471, "mean_on_site_force_constant_N_per_m": {"Na": 49, "Er": 255, "Si": 766, "O": 283, "F": 91}, "rms_displacement_along_one_axis_at_298_K_Å": {"Na": 0.122, "Er": 0.065, "Si": 0.064, "O": 0.087, "F": 0.098}, "rms_displacement_along_one_axis_at_0_K_Å": {"Na": 0.068, "Er": 0.03, "Si": 0.04, "O": 0.057, "F": 0.062}, "rms_displacement_by_axis_at_298_K_Å": {"Na": {"c": 0.154, "perpendicular to c": 0.103}, "Er": {"c": 0.067, "perpendicular to c": 0.063}, "Si": {"c": 0.06, "perpendicular to c": 0.066}, "O": {"c": 0.088, "perpendicular to c": 0.086}, "F": {"c": 0.111, "perpendicular to c": 0.092}}}, "structure": {"cell": {"a": 11.449, "c": 5.369}, "sites": [["Na", "2a", 0, 0, 0], ["Na", "8g", 0.0893, 0.3948, 0.4911], ["Er", "8g", 0.1151, 0.8185, 0.4755], ["Si", "8g", 0.1043, 0.2469, 0.9884], ["O", "8g", 0.0331, 0.2057, 0.7409], ["O", "8g", 0.0489, 0.1852, 0.2339], ["O", "8g", 0.1107, 0.3882, 0.016], ["O", "8g", 0.2038, 0.7623, 0.0709], ["F", "2b", 0, 0, 0.5]], "relaxed_in": "r²SCAN", "starting_structure": "a calculated one from the Materials Project"}, "ground_state": {"method": "r²SCAN", "program": "our DFT code", "energy_above_hull_meV_per_atom": 3, "magnetic_order_without_4f_moments": "none"}, "notes_on_the_results": {"notes": ["The zone's boundary is listed only where a wave doubles the cell. The softest mode there has 68% of its kinetic energy on Er and 19% on O, and moves the atoms mostly along c. Na moves furthest."]}, "run_times": {"this_property": ["Our DFT code, r²SCAN single point, 47 runs (30 atoms, 24 k-points): 28 to 45 s each on 4 vCPUs (AMD EPYC), summing to 30 min.", "Our DFT code, r²SCAN single point, 159 runs (60 atoms, 12 k-points): 12 to 56 s each on 16 vCPUs, summing to 56 min.", "Our DFT code, r²SCAN DFPT permittivity and Born charges with their ground state (30 atoms, 24 k-points): 1.8 min on 16 vCPUs (AMD EPYC).", "phonopy, phonon spectrum and thermal properties from given force constants (30 atoms): 15 s on 4 vCPUs (AMD EPYC).", "phonopy, phonon density of states from given force constants (30 atoms): 8 s on 4 vCPUs (AMD EPYC).", "phonopy, phonon dispersion from given force constants (30 atoms): 2 s on 4 vCPUs (AMD EPYC).", "Together these used 17 vCPU-hours."]}}